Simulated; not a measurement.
{"formula": "WMo2Te4Se2", "space_group": "P3m1", "property": "electric field gradients and quadrupole couplings", "method": {"name": "r²SCAN+rVV10", "program": "dft", "known_error": "In our tests on 74 crystals, 83 quadrupole couplings of various elements lay typically 10% from the measured ones, and within 25% four times in five, though small ones can be far off."}, "notes": ["The gradients are for atoms at rest. Vzz is the tensor's principal value of largest size. A coupling is the size of eQVzz/h, for the isotope's tabulated quadrupole moment Q (Stone, IAEA, INDC(NDS)-0833, 2021). A site's number counts its element's sites in the structure's order.", "Spin–orbit coupling is left out, which can move the gradients at and beside W and Te. In our tests it moved some heavy elements' by next to nothing, and Bi's in Bi₂Se₃ by over half.", "We haven't compared a gradient at W with measurement, so the known error doesn't cover it.", "The remaining notes are on the crystal's structure and ground state.", "With spin–orbit coupling a gap in r²SCAN+rVV10 is usually too narrow, so it needn't be nearer the real one than the gap without."], "caution": "The crystal's structure or ground state is in some doubt; see the notes after the results.", "structure": {"cell": {"a": 3.457, "c": 21.456}, "sites": [["W", "1a", 0, 0, 0], ["Mo", "1a", 0, 0, 0.3676], ["Mo", "1b", "1/3", "2/3", 0.6838], ["Te", "1b", "1/3", "2/3", 0.0854], ["Te", "1b", "1/3", "2/3", 0.2825], ["Te", "1b", "1/3", "2/3", 0.4528], ["Te", "1b", "1/3", "2/3", 0.9146], ["Se", "1a", 0, 0, 0.6088], ["Se", "1a", 0, 0, 0.7589]], "relaxed_in": "r²SCAN+rVV10", "starting_structure": "a calculated one from the Alexandria database"}, "values": {"sites": {"W": {"Vzz_1e21_V_per_m2": -16.3, "asymmetry": 0.0}, "Mo1": {"Vzz_1e21_V_per_m2": -5.38, "asymmetry": 0.0, "Vzz_axis": "along c", "isotope": "95Mo", "quadrupole_coupling_size_MHz": 2.86, "highest_NQR_line_MHz": 0.858}, "Mo2": {"Vzz_1e21_V_per_m2": -9.01, "asymmetry": 0.0, "Vzz_axis": "along c", "isotope": "95Mo", "quadrupole_coupling_size_MHz": 4.79, "highest_NQR_line_MHz": 1.44}, "Te1": {"Vzz_1e21_V_per_m2": -16.4, "asymmetry": 0.0}, "Te2": {"Vzz_1e21_V_per_m2": -20.3, "asymmetry": 0.0}, "Te3": {"Vzz_1e21_V_per_m2": -19.6, "asymmetry": 0.0}, "Te4": {"Vzz_1e21_V_per_m2": -15.7, "asymmetry": 0.0}, "Se1": {"Vzz_1e21_V_per_m2": -11.3, "asymmetry": 0.0}, "Se2": {"Vzz_1e21_V_per_m2": -11.3, "asymmetry": 0.0}}}, "ground_state": {"method": "r²SCAN+rVV10", "program": "dft", "energy_above_hull_meV_per_atom": 66, "magnetic_order": "none"}, "notes_on_the_results": {"notes": ["By Löwdin's projections, Mo1's d orbitals hold 5.49 electrons, and dxy + dx²−y² − (dxz + dyz)/2 − dz² is +0.03, with z along the axis of Vzz; Mo2's d orbitals hold 5.18 electrons, and dxy + dx²−y² − (dxz + dyz)/2 − dz² is −0.05, with z along the axis of Vzz. These counts move charge from anions to cations, so they compare only between sites with like neighbours, and to about 0.03 electron. A positive imbalance makes Vzz more positive, but uneven p orbitals, which aren't counted, often outweigh it.", "The remaining notes are on the crystal's structure and ground state.", "Another structure of this formula, one from the Materials Project in space group P3m1 too but with its atoms arranged differently, lies 24 meV per atom below the crystal.", "In r²SCAN+rVV10, a gap as narrow as this crystal's is often half the real one, or less."]}, "run_times": {"this_property": ["r²SCAN+rVV10 single point with electric field gradients (9 atoms, 225 k-points): 51 s on 4 vCPUs (Intel Xeon).", "r²SCAN+rVV10 single point (9 atoms, 225 k-points): 59 s on 4 vCPUs (Intel Xeon).", "Together these used 7.3 vCPU-minutes."]}}